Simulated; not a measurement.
{"formula": "Fe6PdPt5", "space_group": "Immm", "property": "magnetic ground state among collinear orders", "method": {"name": "r²SCAN", "program": "dft", "known_error": "On metals of V to Ni other than oxides and halides in our tests, it told rightly whether a magnet has a net moment or is an antiferromagnet in 82 of 96, made strong magnets' net moments 14% too large on average, and gave moments to 13 of 22 that have no magnetic order. Its competing phases and elements may have used any of our builds. Put on one zero, their energies agreed within 0.13 meV per atom in nine of ten, but about one magnetic run in fifty ended in another state."}, "notes": ["The moments are spins alone, and a site's is that within a sphere whose radius is about 0.4 of its atom's shortest bond.", "A label such as Fe1 counts that element's sites, in the structure's order.", "The values with spin–orbit coupling rest on a further run, with no atom moved and the spins started along c. All the others leave it out.", "Moments that are too large can reverse the polarisation's sign, as they do in iron.", "r²SCAN puts the magnetic metals Cr, Fe and Co too low in energy beside many of their compounds, so one that has been made can seem unstable, most of all where that element is among its competing phases.", "In our tests r²SCAN made most magnetic metals' net moments too large, a few by over half. A weak moment can be several times too large, and even a large one may not be real."], "caution": "Some of these results are doubtful; see the notes after them.", "values": {"magnetic_order": "ferromagnetic", "kind_of_order_is_decided_in_this_method": true, "net_moment_μB_per_formula_unit": 21.34, "magnetisation_T": 1.49, "site_moments_μB": {"Fe1": 3.29, "Fe2": 3.28, "Pd": 0.36, "Pt1": 0.42, "Pt2": 0.43, "Pt3": 0.4}, "spin_polarisation_at_fermi_level_percent": -57, "with_spin_orbit": {"sizes_of_spin_moments_μB": {"Fe": 3.27, "Pd": 0.35, "Pt": 0.41}, "net_spin_moment_μB_per_formula_unit": 21.23}, "without_it_on_the_same_k_points": {"sizes_of_spin_moments_μB": {"Fe": 3.28, "Pd": 0.36, "Pt": 0.42}, "net_spin_moment_μB_per_formula_unit": 21.31}, "list_of_orders": [{"order": "parallel spins", "energy_meV_per_magnetic_atom": 0}, {"order": "spins opposed in none of the Fe2–Fe2 pairs at 2.73 Å and half of the Fe1–Fe1 pairs at 3.71 Å", "energy_meV_per_magnetic_atom": 32}, {"order": "spins opposed in none of the Fe2–Fe2 pairs at 2.73 Å and all of the Fe1–Fe1 pairs at 3.71 Å", "energy_meV_per_magnetic_atom": 43}, {"order": "spins opposed in all of the Fe2–Fe2 pairs at 2.73 Å and all of the Fe1–Fe1 pairs at 3.71 Å", "energy_meV_per_magnetic_atom": 89}]}, "structure": {"cell": {"a": 3.863, "b": 7.441, "c": 11.582}, "sites": [["Fe", "4g", 0, 0.2504, 0], ["Fe", "8l", 0, 0.2497, 0.333], ["Pd", "2b", 0, 0.5, 0.5], ["Pt", "2c", 0.5, 0.5, 0], ["Pt", "4i", 0, 0, 0.1651], ["Pt", "4j", 0.5, 0, 0.3327]], "relaxed_in": "r²SCAN", "starting_structure": "a calculated one from the Alexandria database"}, "ground_state": {"method": "r²SCAN", "program": "dft", "energy_above_hull_meV_per_atom": 1}, "notes_on_the_results": {"notes": ["By their coarse meshes of k-points, the list's energies can be several meV off.", "The polarisation is averaged over about 0.1 eV, and is negative since it favours the minority spin.", "This is the lowest state found from 21 collinear starts. The list's distances and energies, per Fe, are from rougher runs with fewer k-points, on the structure relaxed from parallel spins. With the two compared states relaxed and with the full k-points, the best other state of short period (spins opposed in none of the Fe2–Fe2 pairs at 2.73 Å and all of Fe1–Fe1 at 3.71 Å) lies 37 meV per Fe higher. An order that turns over less often, as with two layers up and two down, or unevenly, as with one spin in four, lies closer to parallel spins, at +32 meV per Fe in the rougher runs, but isn't counted as the best other state. The list leaves out further states, from +68 up."]}}